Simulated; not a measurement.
{"formula": "Sr2PdZrO6", "space_group": "P2_1/c", "property": "barrier to an ion's migration", "of": {"ion": "Sr", "charge": 2, "mechanism": "vacancy", "path": "the easiest that leads in all three directions"}, "method": {"name": "r²SCAN in a supercell, on paths from nudged elastic bands in the learned potential PET-MAD", "program": "The DFT code, with UPET 0.3.1 and ASE 3.30 for the paths", "known_error": "For doubly charged ions in crystals without moments we have compared only four barriers with measurements, which plain r²SCAN missed by 0.1 to 0.3 eV, three of them too low; the highest of those barriers is about 2.7 eV."}, "notes": ["The barrier is the least energy, above the lowest form of one isolated vacancy, at which the hops that were found join into one network in three directions. The energy to make the vacancy, its binding to other defects, and zero-point motion are left out.", "The supercell has 80 atoms and repeats every 11.3 Å, with the crystal's lattice held. The vacancy is made by removing Sr²⁺, against a uniform background charge, so no polaron goes with it.", "The potential's own figures and the size corrections come from structures that the learned potential PET-MAD relaxed and DFT didn't. The potential was trained on r²SCAN, and has no notion of charge.", "Each energy has its own size correction, for the strain between the defect and its periodic copies, which the potential finds in a cell of 320 atoms. By a sum over point charges, the charge's interaction with its copies makes the barrier too high by about 0.8 eV divided by the static permittivity, which wasn't calculated.", "The search follows a limited number of forms and hops, and can miss a lower path.", "Fixed settings of the search for hops, unless a run says otherwise: BFGS relaxes the defect's forms to 0.015 eV/Å or for 150 steps, whichever comes first. Each hop is first relaxed halfway along, in up to 5 of the roomiest ways past the atoms in between. Only hops that may bear on a barrier, and a few more, get a band, by one of those ways. Another way gets one only if its middle lies below that band's top, so a lower way can be missed. A band starts with 5 to 9 images between its ends, and has springs of 1 eV/Å² and the improved tangent. FIRE moves it to 0.3 eV/Å or for 25 steps, and then, with its top image climbing and looser limits for the others, to 0.04 eV/Å or for 80 steps. A band that passes a resting place is split there. A top image that hasn't settled is then moved on its own, by BFGS. A hop is given up if its ends relax to other places, if over 0.12 eV/Å is left on its top image, or if an atom jumps over 2.2 Å between images. In a larger cell BFGS relaxes each form and saddle to 0.01 eV/Å or for 110 steps, with a saddle kept from moving along its unstable mode, or along its band if none is found. It counts as lost there if its fastest atom's distance to one of its 4 nearest neighbours changes by over 0.3 Å. Any band still running 120 minutes into the search is stopped, and so is any relaxation at 180 minutes.", "Fixed settings of the denser bands in PET-MAD: up to 12 hops that still have no saddle, and may decide the easiest path or the barrier that was asked for, get such bands from two starts, and keep the lower. Those have 7 to 35 images between their ends, whatever number the run has set, and springs of 5 eV/Å². FIRE moves them whole for up to 250 steps, and only then do their top images climb, by BFGS. They are given up 220 minutes into the search, and in this potential the search's other two limits on time are 180 minutes longer than usual.", "Fixed settings of DFT's correction of a hop: it takes up to 10 quasi-Newton steps, which start from the potential's force constants and move no atom over 0.2 Å. They end once the next is predicted to change the energy by under 0.02 eV, or 0.06 after the last that is allowed, and that change is added. A saddle whose first forces reach 0.15 eV/Å (rms) is also tested by a step off it, if any step is left.", "The remaining notes are on the crystal's structure and ground state.", "In our tests on compounds of Rh, Ir, Pd, Pt or Au with oxygen or a halogen, the gap in r²SCAN was typically 30 to 50% narrower than HSE06's, which may itself be too wide."], "caution": "Some of these results are doubtful; see the notes after them.", "values": {"barrier_in_all_three_directions_eV": 3.33, "hops_calculated_in_DFT": [{"between": "two Sr sites", "length_Å": 4.0, "saddle_above_the_lowest_form_eV": 3.24}, {"between": "two Sr sites", "length_Å": 4.03, "saddle_above_the_lowest_form_eV": 3.29}, {"between": "two Sr sites", "length_Å": 4.04, "direction": "along ⟨110⟩", "saddle_above_the_lowest_form_eV": 3.33}], "neighbours_of_the_moving_ion": {"at_the_limiting_saddle": "4 O at 2.29 to 2.34 Å and 2 Pd at 2.92 Å", "nearest_other_atom_there": "Zr at 3.01 Å", "nearest_O_there_had_they_not_moved": "1.79 to 2.26 Å", "nearest_O_when_it_is_on_its_lattice_site": "8 at 2.55 to 2.85 Å"}, "size_correction_in_the_barrier_eV": -0.09, "by_the_learned_potential_alone": {"barrier_in_all_three_directions_eV": 3.56, "energies_along_the_limiting_hop_without_size_correction_eV": [0.0, 0.35, 1.42, 2.88, 3.65, 2.63, 1.01, 0.26, 0.0], "limiting_hop_bows_by_Å": 0.1}}, "structure": {"cell": {"a": 5.691, "b": 5.667, "c": 9.826, "beta": 125.28}, "sites": [["Sr", "4e", 0.2454, 0.0191, 0.7489], ["Pd", "2a", 0, 0, 0], ["Zr", "2d", 0.5, 0, 0.5], ["O", "4e", 0.1907, 0.2287, 0.4712], ["O", "4e", 0.2407, 0.7202, 0.4704], ["O", "4e", 0.3012, 0.0067, 0.2453]], "relaxed_in": "r²SCAN", "starting_structure": "a calculated one from the Alexandria database"}, "ground_state": {"method": "r²SCAN", "program": "dft", "energy_above_hull_meV_per_atom": 0, "magnetic_order": "none"}, "notes_on_the_results": {"notes": ["On the potential's vacancy and saddle, r²SCAN found forces of 0.16 eV/Å (rms). Relaxing them in r²SCAN moved atoms by up to 0.06 Å. That took 1 step for the vacancy and 1 step for the saddle.", "Of 10 candidate hops, the potential has a finished band for 4. The search dropped 6 of the 10 beforehand, for lying over about 5 eV halfway or for sliding to another resting place. With no correction for the cell's size, it has the limiting hop's top at 3.65 eV. The lowest hop that this calculation left to the potential is one of 3.99 Å along ⟨110⟩, with its top at 3.68 eV.", "The easiest path, which crosses the crystal along [101], takes 3.29 eV, by a calculation that rests partly on structures which only the potential relaxed.", "The potential's own barrier is rough, as any over 3 eV is, since a potential learns few cells that are so squeezed.", "In the supercell the potential has 3.58 eV for the saddle that limits its own easiest path, and on the same structures, with no atom moved, a second potential, PET-OMat, has 3.29 eV."]}, "run_times": {"this_property": ["The learned potential PET-MAD, relaxations and nudged elastic bands for a vacancy's hops, then single points of the smaller cell in PET-OMat (79 atoms, at least 4 paths, minima and saddles relaxed again with 319 atoms): 5.3 min on 16 vCPUs (AMD EPYC).", "The learned potential PET-MAD, finite-difference Hessian to precondition DFT's steps, 4 runs (79 atoms): 94 s to 2.1 min each on 4 vCPUs (AMD EPYC), summing to 6.9 min.", "r²SCAN single point, 11 runs (79 atoms, 1 k-point, charged cell): 21 to 31 s each on 4 vCPUs, summing to 4.6 min.", "Together these used 2.2 vCPU-hours."]}}